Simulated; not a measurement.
{"series": "A molecule breaks one of a surface atom's bonds (the proton's relay: none; the surface: α-cristobalite SiO₂(101) with 4.9 single silanols per nm²; the site: 1; the bond: to *O (a back bond); the atom's end groups: F; the atom's bonds to the solid: 3; the reacting element: Ti)", "what_changes": "the etchant", "about": "These values are gathered from the members' own records, and the series may have further members that aren't given here. A pair of members is compared in the methods that have both. The methods disagree on it if two put it in opposite orders, each by more than any stated margin, and it's otherwise too close to tell if one is within that margin. Signs are counted likewise. A percentage is null where the mean size is within the margin. Agreement between methods doesn't show that they're right.", "quantities": [{"quantity": "the barrier from the lowest earlier minimum on the surface to the saddle, in eV", "methods_and_checks": ["Plane-wave PAW DFT on slabs in VASP 6.6.1, with no zero-point terms. A learned potential proposed the structures, r²SCAN+rVV10 converged them, and any other method is a single point on those. Where 17 saddles from the same search were set against experiments, mostly for small molecules on silicon and metals, r²SCAN+rVV10's energy from the gas was off by 0.38 eV on average (70% of their mean size), and too low in 16. Against seven measured activation energies of eliminations from silanes, halodisilanes and germanes in the gas, r²SCAN+rVV10 with zero-point terms was off by 0.18 eV on average (8%), and missed our mark on the changes between like reactions (0.28 eV off, or about 100% of their mean size). On those molecules ωB97M-V (7%) and CCSD(T) (5%) met our marks. The highest step of one atom's removal didn't predict the measured activation energies of eight whole etches of Si and SiO₂, and missed our mark. Three of those, all by halogens or their atoms, had a stage for which no path to a stable product was found, and the other five were off by 0.8 eV on average (about 80%). These checks, and any counts of repeated searches, are from calculations in our DFT code, another code. The quickest 26 of 28 steps that were searched afresh in both codes had the same sort of outcome, though in one a search found only a part of the path. Their r²SCAN+rVV10 barriers and other energies differed by a mean 0.018 eV (under 2%), and by at most 0.05 eV but for two reaction energies (0.13 and 0.28 eV), whose searches probably found different products. The other 2 weren't compared. RPBE has no dispersion term, so can put a state that dispersion binds, as it does a large adsorbed molecule, far too high. The methods' agreement is therefore also counted without it. A value “on a cluster” is a hybrid's on the slab, corrected to the named method on a cluster that is cut from it, and so isn't independent of that hybrid's."], "members": [{"member": "HCl", "note": "The bond may stay as a dative one, so this is an addition across it.", "r²SCAN+rVV10": 0.54, "CCSD(T) on a cluster": 0.74, "HSE06-D3(BJ)": 0.64, "rev-vdW-DF2": 0.6, "RPBE": 0.73, "ωB97M-V on a cluster": 0.73}, {"member": "HF", "note": "It counts from an adsorbed form off the path, and 0.27 eV of it in r²SCAN+rVV10 is only the rise from there to the path's start. The bond may stay as a dative one, so this is an addition across it.", "r²SCAN+rVV10": 0.49, "CCSD(T) on a cluster": 0.65, "HSE06-D3(BJ)": 0.61, "rev-vdW-DF2": 0.52, "RPBE": 0.66, "ωB97M-V on a cluster": 0.62}, {"member": "H₂O", "note": "The bond may stay as a dative one, so this is an addition across it.", "r²SCAN+rVV10": 0.7, "CCSD(T) on a cluster": 0.82, "HSE06-D3(BJ)": 0.7, "rev-vdW-DF2": 0.67, "RPBE": 0.58, "ωB97M-V on a cluster": 0.79}], "agreement": {"margin": 0.03, "all methods but CCSD(T) on a cluster and RPBE and ωB97M-V on a cluster": {"on_each_member's_sign": {"agree": 3, "disagree": 0}, "on_each_pair's_order": {"agree": 2, "disagree": 0, "too_close_to_tell": 1}}, "all methods": {"on_each_member's_sign": {"agree": 3, "disagree": 0}, "on_each_pair's_order": {"agree": 0, "disagree": 2, "too_close_to_tell": 1}}, "HSE06-D3(BJ) against r²SCAN+rVV10": {"on_each_member's_sign": {"agree": 3, "disagree": 0}, "on_each_pair's_order": {"agree": 2, "disagree": 0, "too_close_to_tell": 1}, "mean_difference": 0.0733, "mean_absolute_difference_as_percent_of_the_mean_size": 12.7, "mean_absolute_difference_in_changes_between_members_as_percent_of_their_mean_size": 57.1}, "rev-vdW-DF2 against r²SCAN+rVV10": {"on_each_member's_sign": {"agree": 3, "disagree": 0}, "on_each_pair's_order": {"agree": 3, "disagree": 0}, "mean_difference": 0.02, "mean_absolute_difference_as_percent_of_the_mean_size": 6.9, "mean_absolute_difference_in_changes_between_members_as_percent_of_their_mean_size": 42.9}, "CCSD(T) on a cluster against r²SCAN+rVV10": {"on_each_member's_sign": {"agree": 3, "disagree": 0}, "on_each_pair's_order": {"agree": 3, "disagree": 0}, "mean_difference": 0.16, "mean_absolute_difference_as_percent_of_the_mean_size": 27.7, "mean_absolute_difference_in_changes_between_members_as_percent_of_their_mean_size": 38.1}, "RPBE against r²SCAN+rVV10": {"on_each_member's_sign": {"agree": 3, "disagree": 0}, "on_each_pair's_order": {"agree": 1, "disagree": 2}, "mean_difference": 0.08, "mean_absolute_difference_as_percent_of_the_mean_size": 27.7, "mean_absolute_difference_in_changes_between_members_as_percent_of_their_mean_size": 147.6}, "ωB97M-V on a cluster against r²SCAN+rVV10": {"on_each_member's_sign": {"agree": 3, "disagree": 0}, "on_each_pair's_order": {"agree": 3, "disagree": 0}, "mean_difference": 0.137, "mean_absolute_difference_as_percent_of_the_mean_size": 23.7, "mean_absolute_difference_in_changes_between_members_as_percent_of_their_mean_size": 47.6}}}, {"quantity": "the largest rise on the whole way from the reactants to the products, any desorption included, in eV", "methods_and_checks": ["Plane-wave PAW DFT on slabs in VASP 6.6.1, with no zero-point terms. A learned potential proposed the structures, r²SCAN+rVV10 converged them, and any other method is a single point on those. Where 17 saddles from the same search were set against experiments, mostly for small molecules on silicon and metals, r²SCAN+rVV10's energy from the gas was off by 0.38 eV on average (70% of their mean size), and too low in 16. Against seven measured activation energies of eliminations from silanes, halodisilanes and germanes in the gas, r²SCAN+rVV10 with zero-point terms was off by 0.18 eV on average (8%), and missed our mark on the changes between like reactions (0.28 eV off, or about 100% of their mean size). On those molecules ωB97M-V (7%) and CCSD(T) (5%) met our marks. The highest step of one atom's removal didn't predict the measured activation energies of eight whole etches of Si and SiO₂, and missed our mark. Three of those, all by halogens or their atoms, had a stage for which no path to a stable product was found, and the other five were off by 0.8 eV on average (about 80%). These checks, and any counts of repeated searches, are from calculations in our DFT code, another code. The quickest 26 of 28 steps that were searched afresh in both codes had the same sort of outcome, though in one a search found only a part of the path. Their r²SCAN+rVV10 barriers and other energies differed by a mean 0.018 eV (under 2%), and by at most 0.05 eV but for two reaction energies (0.13 and 0.28 eV), whose searches probably found different products. The other 2 weren't compared. RPBE has no dispersion term, so can put a state that dispersion binds, as it does a large adsorbed molecule, far too high. The methods' agreement is therefore also counted without it. A value “on a cluster” is a hybrid's on the slab, corrected to the named method on a cluster that is cut from it, and so isn't independent of that hybrid's."], "members": [{"member": "HCl", "note": "The bond may stay as a dative one, so this is an addition across it.", "r²SCAN+rVV10": 0.54, "CCSD(T) on a cluster": 0.74, "HSE06-D3(BJ)": 0.64, "rev-vdW-DF2": 0.6, "RPBE": 0.73, "ωB97M-V on a cluster": 0.73}, {"member": "HF", "note": "It counts from an adsorbed form off the path, and 0.27 eV of it in r²SCAN+rVV10 is only the rise from there to the path's start. The bond may stay as a dative one, so this is an addition across it.", "r²SCAN+rVV10": 0.49, "CCSD(T) on a cluster": 0.65, "HSE06-D3(BJ)": 0.61, "rev-vdW-DF2": 0.52, "RPBE": 0.66, "ωB97M-V on a cluster": 0.62}, {"member": "H₂O", "note": "The bond may stay as a dative one, so this is an addition across it.", "r²SCAN+rVV10": 0.7, "CCSD(T) on a cluster": 0.82, "HSE06-D3(BJ)": 0.7, "rev-vdW-DF2": 0.67, "RPBE": 0.58, "ωB97M-V on a cluster": 0.79}], "agreement": {"margin": 0.03, "all methods but CCSD(T) on a cluster and RPBE and ωB97M-V on a cluster": {"on_each_member's_sign": {"agree": 3, "disagree": 0}, "on_each_pair's_order": {"agree": 2, "disagree": 0, "too_close_to_tell": 1}}, "all methods": {"on_each_member's_sign": {"agree": 3, "disagree": 0}, "on_each_pair's_order": {"agree": 0, "disagree": 2, "too_close_to_tell": 1}}, "HSE06-D3(BJ) against r²SCAN+rVV10": {"on_each_member's_sign": {"agree": 3, "disagree": 0}, "on_each_pair's_order": {"agree": 2, "disagree": 0, "too_close_to_tell": 1}, "mean_difference": 0.0733, "mean_absolute_difference_as_percent_of_the_mean_size": 12.7, "mean_absolute_difference_in_changes_between_members_as_percent_of_their_mean_size": 57.1}, "rev-vdW-DF2 against r²SCAN+rVV10": {"on_each_member's_sign": {"agree": 3, "disagree": 0}, "on_each_pair's_order": {"agree": 3, "disagree": 0}, "mean_difference": 0.02, "mean_absolute_difference_as_percent_of_the_mean_size": 6.9, "mean_absolute_difference_in_changes_between_members_as_percent_of_their_mean_size": 42.9}, "CCSD(T) on a cluster against r²SCAN+rVV10": {"on_each_member's_sign": {"agree": 3, "disagree": 0}, "on_each_pair's_order": {"agree": 3, "disagree": 0}, "mean_difference": 0.16, "mean_absolute_difference_as_percent_of_the_mean_size": 27.7, "mean_absolute_difference_in_changes_between_members_as_percent_of_their_mean_size": 38.1}, "RPBE against r²SCAN+rVV10": {"on_each_member's_sign": {"agree": 3, "disagree": 0}, "on_each_pair's_order": {"agree": 1, "disagree": 2}, "mean_difference": 0.08, "mean_absolute_difference_as_percent_of_the_mean_size": 27.7, "mean_absolute_difference_in_changes_between_members_as_percent_of_their_mean_size": 147.6}, "ωB97M-V on a cluster against r²SCAN+rVV10": {"on_each_member's_sign": {"agree": 3, "disagree": 0}, "on_each_pair's_order": {"agree": 3, "disagree": 0}, "mean_difference": 0.137, "mean_absolute_difference_as_percent_of_the_mean_size": 23.7, "mean_absolute_difference_in_changes_between_members_as_percent_of_their_mean_size": 47.6}}}, {"quantity": "the saddle's energy from the gas, in eV", "methods_and_checks": ["Plane-wave PAW DFT on slabs in VASP 6.6.1, with no zero-point terms. A learned potential proposed the structures, r²SCAN+rVV10 converged them, and any other method is a single point on those. Where 17 saddles from the same search were set against experiments, mostly for small molecules on silicon and metals, r²SCAN+rVV10's energy from the gas was off by 0.38 eV on average (70% of their mean size), and too low in 16. Against seven measured activation energies of eliminations from silanes, halodisilanes and germanes in the gas, r²SCAN+rVV10 with zero-point terms was off by 0.18 eV on average (8%), and missed our mark on the changes between like reactions (0.28 eV off, or about 100% of their mean size). On those molecules ωB97M-V (7%) and CCSD(T) (5%) met our marks. The highest step of one atom's removal didn't predict the measured activation energies of eight whole etches of Si and SiO₂, and missed our mark. Three of those, all by halogens or their atoms, had a stage for which no path to a stable product was found, and the other five were off by 0.8 eV on average (about 80%). These checks, and any counts of repeated searches, are from calculations in our DFT code, another code. The quickest 26 of 28 steps that were searched afresh in both codes had the same sort of outcome, though in one a search found only a part of the path. Their r²SCAN+rVV10 barriers and other energies differed by a mean 0.018 eV (under 2%), and by at most 0.05 eV but for two reaction energies (0.13 and 0.28 eV), whose searches probably found different products. The other 2 weren't compared. RPBE has no dispersion term, so can put a state that dispersion binds, as it does a large adsorbed molecule, far too high. The methods' agreement is therefore also counted without it. A value “on a cluster” is a hybrid's on the slab, corrected to the named method on a cluster that is cut from it, and so isn't independent of that hybrid's."], "members": [{"member": "HCl", "note": "The bond may stay as a dative one, so this is an addition across it.", "r²SCAN+rVV10": 0.04, "CCSD(T) on a cluster": 0.26, "HSE06-D3(BJ)": 0.15, "rev-vdW-DF2": 0.13, "RPBE": 0.58, "ωB97M-V on a cluster": 0.25}, {"member": "HF", "note": "The bond may stay as a dative one, so this is an addition across it.", "r²SCAN+rVV10": -0.19, "CCSD(T) on a cluster": 0.04, "HSE06-D3(BJ)": 0.0, "rev-vdW-DF2": -0.09, "RPBE": 0.31, "ωB97M-V on a cluster": 0.01}, {"member": "H₂O", "note": "The bond may stay as a dative one, so this is an addition across it.", "r²SCAN+rVV10": -0.04, "CCSD(T) on a cluster": 0.16, "HSE06-D3(BJ)": 0.12, "rev-vdW-DF2": 0.07, "RPBE": 0.56, "ωB97M-V on a cluster": 0.15}], "agreement": {"margin": 0.03, "all methods but CCSD(T) on a cluster and RPBE and ωB97M-V on a cluster": {"on_each_member's_sign": {"agree": 1, "disagree": 1, "too_close_to_tell": 1}, "on_each_pair's_order": {"agree": 2, "disagree": 0, "too_close_to_tell": 1}}, "all methods": {"on_each_member's_sign": {"agree": 1, "disagree": 2}, "on_each_pair's_order": {"agree": 2, "disagree": 0, "too_close_to_tell": 1}}, "HSE06-D3(BJ) against r²SCAN+rVV10": {"on_each_member's_sign": {"agree": 1, "disagree": 1, "too_close_to_tell": 1}, "on_each_pair's_order": {"agree": 2, "disagree": 0, "too_close_to_tell": 1}, "mean_difference": 0.153, "mean_absolute_difference_as_percent_of_the_mean_size": 170.4, "mean_absolute_difference_in_changes_between_members_as_percent_of_their_mean_size": 34.8}, "rev-vdW-DF2 against r²SCAN+rVV10": {"on_each_member's_sign": {"agree": 2, "disagree": 1}, "on_each_pair's_order": {"agree": 3, "disagree": 0}, "mean_difference": 0.1, "mean_absolute_difference_as_percent_of_the_mean_size": 111.1, "mean_absolute_difference_in_changes_between_members_as_percent_of_their_mean_size": 8.7}, "CCSD(T) on a cluster against r²SCAN+rVV10": {"on_each_member's_sign": {"agree": 1, "disagree": 2}, "on_each_pair's_order": {"agree": 3, "disagree": 0}, "mean_difference": 0.217, "mean_absolute_difference_as_percent_of_the_mean_size": 240.7, "mean_absolute_difference_in_changes_between_members_as_percent_of_their_mean_size": 13.0}, "RPBE against r²SCAN+rVV10": {"on_each_member's_sign": {"agree": 1, "disagree": 2}, "on_each_pair's_order": {"agree": 2, "disagree": 0, "too_close_to_tell": 1}, "mean_difference": 0.547, "mean_absolute_difference_as_percent_of_the_mean_size": 607.4, "mean_absolute_difference_in_changes_between_members_as_percent_of_their_mean_size": 43.5}, "ωB97M-V on a cluster against r²SCAN+rVV10": {"on_each_member's_sign": {"agree": 1, "disagree": 1, "too_close_to_tell": 1}, "on_each_pair's_order": {"agree": 3, "disagree": 0}, "mean_difference": 0.2, "mean_absolute_difference_as_percent_of_the_mean_size": 222.2, "mean_absolute_difference_in_changes_between_members_as_percent_of_their_mean_size": 8.7}}}, {"quantity": "the adsorption energy, in eV", "methods_and_checks": ["Plane-wave PAW DFT on slabs in VASP 6.6.1, with no zero-point terms. A learned potential proposed the structures, r²SCAN+rVV10 converged them, and any other method is a single point on those. Where 17 saddles from the same search were set against experiments, mostly for small molecules on silicon and metals, r²SCAN+rVV10's energy from the gas was off by 0.38 eV on average (70% of their mean size), and too low in 16. Against seven measured activation energies of eliminations from silanes, halodisilanes and germanes in the gas, r²SCAN+rVV10 with zero-point terms was off by 0.18 eV on average (8%), and missed our mark on the changes between like reactions (0.28 eV off, or about 100% of their mean size). On those molecules ωB97M-V (7%) and CCSD(T) (5%) met our marks. The highest step of one atom's removal didn't predict the measured activation energies of eight whole etches of Si and SiO₂, and missed our mark. Three of those, all by halogens or their atoms, had a stage for which no path to a stable product was found, and the other five were off by 0.8 eV on average (about 80%). These checks, and any counts of repeated searches, are from calculations in our DFT code, another code. The quickest 26 of 28 steps that were searched afresh in both codes had the same sort of outcome, though in one a search found only a part of the path. Their r²SCAN+rVV10 barriers and other energies differed by a mean 0.018 eV (under 2%), and by at most 0.05 eV but for two reaction energies (0.13 and 0.28 eV), whose searches probably found different products. The other 2 weren't compared. RPBE has no dispersion term, so can put a state that dispersion binds, as it does a large adsorbed molecule, far too high. The methods' agreement is therefore also counted without it. A value “on a cluster” is a hybrid's on the slab, corrected to the named method on a cluster that is cut from it, and so isn't independent of that hybrid's."], "members": [{"member": "HCl", "note": "The bond may stay as a dative one, so this is an addition across it.", "r²SCAN+rVV10": -0.5, "CCSD(T) on a cluster": -0.48, "HSE06-D3(BJ)": -0.49, "rev-vdW-DF2": -0.47, "RPBE": -0.14, "ωB97M-V on a cluster": -0.48}, {"member": "HF", "note": "The bond may stay as a dative one, so this is an addition across it.", "r²SCAN+rVV10": -0.68, "CCSD(T) on a cluster": -0.61, "HSE06-D3(BJ)": -0.61, "rev-vdW-DF2": -0.62, "RPBE": -0.34, "ωB97M-V on a cluster": -0.61}, {"member": "H₂O", "note": "The bond may stay as a dative one, so this is an addition across it.", "r²SCAN+rVV10": -0.74, "CCSD(T) on a cluster": -0.66, "HSE06-D3(BJ)": -0.58, "rev-vdW-DF2": -0.59, "RPBE": -0.02, "ωB97M-V on a cluster": -0.64}], "agreement": {"margin": 0.03, "all methods but CCSD(T) on a cluster and RPBE and ωB97M-V on a cluster": {"on_each_member's_sign": {"agree": 3, "disagree": 0}, "on_each_pair's_order": {"agree": 2, "disagree": 0, "too_close_to_tell": 1}}, "all methods": {"on_each_member's_sign": {"agree": 2, "disagree": 0, "too_close_to_tell": 1}, "on_each_pair's_order": {"agree": 1, "disagree": 2}}, "HSE06-D3(BJ) against r²SCAN+rVV10": {"on_each_member's_sign": {"agree": 3, "disagree": 0}, "on_each_pair's_order": {"agree": 2, "disagree": 0, "too_close_to_tell": 1}, "mean_difference": 0.08, "mean_absolute_difference_as_percent_of_the_mean_size": 12.5, "mean_absolute_difference_in_changes_between_members_as_percent_of_their_mean_size": 62.5}, "rev-vdW-DF2 against r²SCAN+rVV10": {"on_each_member's_sign": {"agree": 3, "disagree": 0}, "on_each_pair's_order": {"agree": 2, "disagree": 0, "too_close_to_tell": 1}, "mean_difference": 0.08, "mean_absolute_difference_as_percent_of_the_mean_size": 12.5, "mean_absolute_difference_in_changes_between_members_as_percent_of_their_mean_size": 50.0}, "CCSD(T) on a cluster against r²SCAN+rVV10": {"on_each_member's_sign": {"agree": 3, "disagree": 0}, "on_each_pair's_order": {"agree": 3, "disagree": 0}, "mean_difference": 0.0567, "mean_absolute_difference_as_percent_of_the_mean_size": 8.9, "mean_absolute_difference_in_changes_between_members_as_percent_of_their_mean_size": 25.0}, "RPBE against r²SCAN+rVV10": {"on_each_member's_sign": {"agree": 2, "disagree": 0, "too_close_to_tell": 1}, "on_each_pair's_order": {"agree": 1, "disagree": 2}, "mean_difference": 0.473, "mean_absolute_difference_as_percent_of_the_mean_size": 74.0, "mean_absolute_difference_in_changes_between_members_as_percent_of_their_mean_size": 158.3}, "ωB97M-V on a cluster against r²SCAN+rVV10": {"on_each_member's_sign": {"agree": 3, "disagree": 0}, "on_each_pair's_order": {"agree": 2, "disagree": 0, "too_close_to_tell": 1}, "mean_difference": 0.0633, "mean_absolute_difference_as_percent_of_the_mean_size": 9.9, "mean_absolute_difference_in_changes_between_members_as_percent_of_their_mean_size": 33.3}}}, {"quantity": "the reaction energy, in eV", "methods_and_checks": ["Plane-wave PAW DFT on slabs in VASP 6.6.1, with no zero-point terms. A learned potential proposed the structures, r²SCAN+rVV10 converged them, and any other method is a single point on those. Where 17 saddles from the same search were set against experiments, mostly for small molecules on silicon and metals, r²SCAN+rVV10's energy from the gas was off by 0.38 eV on average (70% of their mean size), and too low in 16. Against seven measured activation energies of eliminations from silanes, halodisilanes and germanes in the gas, r²SCAN+rVV10 with zero-point terms was off by 0.18 eV on average (8%), and missed our mark on the changes between like reactions (0.28 eV off, or about 100% of their mean size). On those molecules ωB97M-V (7%) and CCSD(T) (5%) met our marks. The highest step of one atom's removal didn't predict the measured activation energies of eight whole etches of Si and SiO₂, and missed our mark. Three of those, all by halogens or their atoms, had a stage for which no path to a stable product was found, and the other five were off by 0.8 eV on average (about 80%). These checks, and any counts of repeated searches, are from calculations in our DFT code, another code. The quickest 26 of 28 steps that were searched afresh in both codes had the same sort of outcome, though in one a search found only a part of the path. Their r²SCAN+rVV10 barriers and other energies differed by a mean 0.018 eV (under 2%), and by at most 0.05 eV but for two reaction energies (0.13 and 0.28 eV), whose searches probably found different products. The other 2 weren't compared. RPBE has no dispersion term, so can put a state that dispersion binds, as it does a large adsorbed molecule, far too high. The methods' agreement is therefore also counted without it. A value “on a cluster” is a hybrid's on the slab, corrected to the named method on a cluster that is cut from it, and so isn't independent of that hybrid's."], "members": [{"member": "HCl", "note": "The bond may stay as a dative one, so this is an addition across it. It's to the lowest product found, which is at another bond or site than the path. The path's own is -0.40 eV in r²SCAN+rVV10.", "r²SCAN+rVV10": -0.78, "HSE06-D3(BJ)": -0.7, "rev-vdW-DF2": -0.65, "RPBE": -0.23}, {"member": "HF", "note": "The bond may stay as a dative one, so this is an addition across it. It's to the lowest product found, which is at another bond or site than the path. The path's own is -0.62 eV in r²SCAN+rVV10.", "r²SCAN+rVV10": -1.0, "HSE06-D3(BJ)": -0.82, "rev-vdW-DF2": -0.86, "RPBE": -0.5}, {"member": "H₂O", "note": "The bond may stay as a dative one, so this is an addition across it. It's to the lowest product found, which is at another bond or site than the path. The path's own is -0.23 eV in r²SCAN+rVV10.", "r²SCAN+rVV10": -0.49, "HSE06-D3(BJ)": -0.32, "rev-vdW-DF2": -0.4, "RPBE": 0.14}], "agreement": {"margin": 0.03, "all methods but RPBE": {"on_each_member's_sign": {"agree": 3, "disagree": 0}, "on_each_pair's_order": {"agree": 3, "disagree": 0}}, "all methods": {"on_each_member's_sign": {"agree": 2, "disagree": 1}, "on_each_pair's_order": {"agree": 3, "disagree": 0}}, "HSE06-D3(BJ) against r²SCAN+rVV10": {"on_each_member's_sign": {"agree": 3, "disagree": 0}, "on_each_pair's_order": {"agree": 3, "disagree": 0}, "mean_difference": 0.143, "mean_absolute_difference_as_percent_of_the_mean_size": 18.9, "mean_absolute_difference_in_changes_between_members_as_percent_of_their_mean_size": 19.6}, "rev-vdW-DF2 against r²SCAN+rVV10": {"on_each_member's_sign": {"agree": 3, "disagree": 0}, "on_each_pair's_order": {"agree": 3, "disagree": 0}, "mean_difference": 0.12, "mean_absolute_difference_as_percent_of_the_mean_size": 15.9, "mean_absolute_difference_in_changes_between_members_as_percent_of_their_mean_size": 9.8}, "RPBE against r²SCAN+rVV10": {"on_each_member's_sign": {"agree": 2, "disagree": 1}, "on_each_pair's_order": {"agree": 3, "disagree": 0}, "mean_difference": 0.56, "mean_absolute_difference_as_percent_of_the_mean_size": 74.0, "mean_absolute_difference_in_changes_between_members_as_percent_of_their_mean_size": 25.5}}}]}